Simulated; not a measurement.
{"formula": "Mg4Au5Sn", "space_group": "P4/mmm", "property": "orbital make-up of the electronic states", "method": {"name": "r²SCAN, with Löwdin's projections of the states", "program": "our DFT code", "known_error": "In our tests on 61 crystals, our DFT code and VASP agreed within 0.05 eV on a centre and 1 point on a share nine times in ten, but another choice of orbitals often changes a share by 10 to 60% of itself, and typically moves a centre by 0.1 eV, or by 0.3 for an early metal's d and 0.7 for a metal's p."}, "notes": ["Our DFT code projects the states on free atoms' orbitals, made orthogonal by Löwdin's method, and our own script averages over energy, so counts and shares are approximate.", "A shell's centre is the mean energy of the middle 80% of its filled states, over all its element's atoms, and its marks are the means around their 10% and 90% points. Its count includes its share of the bonds, so a formally empty shell has one too.", "Energies are from the Fermi level, and states are counted down to −12 eV, or −17 for Sn 5s and Sn 5p. A shell may have gaps between its marks, so its centre is a mean and needn't be a level. Weight in a distant band can pull a mark far out, and the centre too.", "Densities of states are of both spins, and are converged to about 5%, except beside narrow peaks and in dips. Those at the Fermi level are averaged over about 0.1 eV, so beside a steep edge they take in its tail.", "These states are calculated without spin–orbit coupling, which would split Au 5d and Sn 5p."], "caution": "Some of these results are doubtful; see the notes after them.", "values": {"filled_shells": {"Au 5d": {"electrons_per_atom": 9.8, "centre_eV": -5.03, "lower_mark_eV": -6.1, "upper_mark_eV": -3.8}, "Sn 5s": {"electrons_per_atom": 1.8, "centre_eV": -6.85, "lower_mark_eV": -10.3, "upper_mark_eV": -1.6}, "Sn 5p": {"electrons_per_atom": 2.8, "centre_eV": -3.88, "lower_mark_eV": -8.0, "upper_mark_eV": -0.6}}, "states_at_the_fermi_level_per_eV_per_atom": 0.27, "mean_states_per_eV_per_atom_in_ranges_from_the_fermi_level": {"−1.5 to 0 eV": 0.28, "−0.3 to 0 eV": 0.27, "0 to 0.3 eV": 0.27, "0 to 1.5 eV": 0.29}, "shares_at_the_fermi_level_percent": {"Sn 5p": 15, "Au 5d": 9, "Sn 5s": 3, "the rest": 73}, "states_at_the_fermi_level_per_eV_per_atom_of_its_element": {"Au 5d": 0.05, "Sn 5s": 0.078, "Sn 5p": 0.41}}, "structure": {"cell": {"a": 3.316, "c": 16.662}, "sites": [["Mg", "2g", 0, 0, 0.0966], ["Mg", "2g", 0, 0, 0.2896], ["Au", "1c", 0.5, 0.5, 0], ["Au", "2h", 0.5, 0.5, 0.1934], ["Au", "2h", 0.5, 0.5, 0.3815], ["Sn", "1b", 0, 0, 0.5]], "relaxed_in": "r²SCAN", "starting_structure": "a calculated one from the Alexandria database"}, "ground_state": {"method": "r²SCAN", "program": "our DFT code", "energy_above_hull_meV_per_atom": 50, "magnetic_order": "none"}, "notes_on_the_results": {"notes": ["Within 1.5 eV of the Fermi level the density of states, per eV and atom and averaged over about 0.1 eV, is highest (0.35) at +1.20 eV. Within 1.5 eV of the Fermi level it is lowest (0.26) at −0.60 eV.", "The rest of the states lies in shells that aren't named, such as most elements' outer s, or in no orbital, as between the atoms. At the Fermi level it is so large that the named shells are a poor description. Most metals' empty p shells aren't projected on, so their neighbours' counts and shares take in part of that weight."]}, "run_times": {"this_property": ["Our DFT code, r²SCAN single point with density of states (10 atoms, 363 k-points, 1,600-point k-mesh for the density of states): 17 s on 16 vCPUs (AMD EPYC)."]}}